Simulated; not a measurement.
{"formula": "CsZn2(BO3)Cl2", "space_group": "R32", "property": "lattice thermal conductivity", "of": {"temperature_K": 600}, "method": {"name": "the phonons' Boltzmann equation with three-phonon, four-phonon and isotope scattering, and wave-like tunnelling between branches, on forces from r²SCAN", "program": "The DFT code, phono3py 4.13 and FourPhonon 1.3, with our own scripts for the force constants", "known_error": "In our tests near 300 K, some in PBEsol, crystals that were too anharmonic for this method or had imaginary modes came out at 0.3 to 4 times the measured value."}, "notes": ["The crystal is taken as perfectly ordered, and any mixing of its elements on one kind of site, as in a solid solution, would usually lower the conductivity, and greatly if their masses differ widely.", "Wavevectors q are in the reciprocal axes of the conventional cell.", "The remaining notes are on the crystal's structure and ground state.", "The gap in r²SCAN is typically 20 to 30% too narrow, by our tests."], "caution": "Some of these results are doubtful; see the notes after them.", "values": {"conductivity_W_per_m_K": null}, "structure": {"cell": {"a": 4.992, "c": 28.923}, "sites": [["Cs", "3a", 0, 0, 0], ["Zn", "6c", 0, 0, 0.1905], ["B", "3b", 0, 0, 0.5], ["O", "9e", 0.2755, 0, 0.5], ["Cl", "6c", 0, 0, 0.2687]], "relaxed_in": "r²SCAN", "starting_structure": "a calculated one from the Open Quantum Materials Database"}, "ground_state": {"method": "r²SCAN", "program": "dft", "energy_above_hull_meV_per_atom": 11, "magnetic_order": "none"}, "notes_on_the_results": {"notes": ["The conductivity isn't settled, since the calculation gives its phonons a mean width of 16.3% of their frequencies, counting none as over 100%, which is too wide for the method, whose limit is 8%. That width may be the method's error, since the crystal has stiff bonds, with phonons up to 1327 cm⁻¹, and where such bonds swing, as in a molecular ion, this method can overstate four-phonon scattering. Without four-phonon scattering, whose calculated rates are unsure once they are so high, the mean width would be 6.4%. The fitted force constants give no imaginary phonon.", "The solution itself came to 0.50 W/(m K), as a mean over directions. That and the figures below may be far off, and count as no values. In our tests, crystals that were too anharmonic mostly came out at 0.4 to 0.9 times their measured conductivities, but CuI at 4 times. The force constants were fitted to the forces in 158 randomly displaced supercells, with Born charges found by perturbation theory with r²SCAN.", "By direction, the solution came to 0.56 W/(m K) in the plane of a and b, and 0.36 along c.", "The heat capacity is 1.63 MJ/(m³ K). In displacements as large as classical thermal motion's, the cubic forces are 25% of the harmonic ones. The strongest bonds set that figure, which says little of a loosely held atom. Over all the modes, most of which carry little heat, the phonons' widths are on average 16.3% of their frequencies, and would be 6.4% without four-phonon scattering. Four-phonon collisions make 50% of the scattering of those that carry the heat.", "Half of the heat is carried by phonons below 53 cm⁻¹, and nine tenths below 195, in a spectrum that reaches 1327 and whose widest gap runs from 970 to 1254. Half is carried by free paths of over 1.1 nm, in modes that hold 4.9% of the heat capacity. Half is carried by phonons that are faster than 1.6 km/s, and half by those that live longer than 0.69 ps. These medians follow whichever modes still carry the heat, so more scattering can raise them.", "By frequency, in steps of 50 cm⁻¹ from zero, the shares of the heat are 42, 30, 7, 11, 2, 1, 0, 0 and 2%, with 3% above 450. By branch, counted from the lowest at each wavevector, the first 6 carry 12, 13, 17, 10, 16 and 3%, and the other 21 together 29%.", "These are the 8 modes with the largest shares of the heat on this mesh of 1,089 wavevectors, each with its number of equivalent wavevectors, its frequency, speed and lifetime, and their joint share: branch 3 at q = (0, 0, 1/3), ×2, 13 cm⁻¹, 3.3 km/s, 11 ps, 2.0%; branch 1 at q = (1/11, 0, 0), ×6, 10 cm⁻¹, 1.5 km/s, 7.4 ps, 1.7%; branch 2 at q = (1/11, 0, 0), ×6, 17 cm⁻¹, 1.5 km/s, 6.4 ps, 1.5%; branch 1 at q = (0, 0, 1/3), ×2, 6 cm⁻¹, 1.7 km/s, 28 ps, 1.4%; branch 2 at q = (1/11, 0, 1/3), ×6, 16 cm⁻¹, 1.4 km/s, 7.7 ps, 1.3%; branch 5 at q = (1/11, 0, 0), ×6, 53 cm⁻¹, 4.7 km/s, 0.95 ps, 1.2%; branch 5 at q = (0, 1/11, 1/3), ×6, 53 cm⁻¹, 4.6 km/s, 0.88 ps, 1.0%; branch 5 at q = (2/11, 1/11, 2/3), ×12, 74 cm⁻¹, 2.9 km/s, 1.1 ps, 1.0%. The modes nearest Γ also stand for the longer waves that the mesh misses, so their shares, and those of the lowest frequencies, depend on the mesh. The four-phonon rates are sampled at random, so the lifetime and share of a mode that is scattered mostly that way can be far off.", "It would be 58% higher without four-phonon scattering, the same with one isotope of each element, and the same by relaxation times, which treat every collision as resisting the flow. Tunnelling between modes gives 55% of it, or 0.27 W/(m K), which is left out of the shares of the heat above. In grains of 100 nm, whose walls scatter every phonon, it is 0.49 W/(m K), or 98% as much. That includes 0.27 W/(m K) of tunnelling, which was calculated again with the walls' scattering added to the modes' widths. Of the heat in those grains, tunnelling aside, half is carried below 54 cm⁻¹ and nine tenths below 199, and the lowest three branches carry 41%. With tunnelling, the conductivity within such a grain is 0.56 W/(m K) along a, 0.56 along b and 0.35 along c. Tunnelling isn't calculated again for the mean values without four-phonon scattering and with one isotope of each element, but is held at 0.27 W/(m K).", "By the fitted force constants, the lowest optical mode at Γ is 35 cm⁻¹, moving the atoms mostly perpendicular to c, with 39% of its kinetic energy on Cs, 32% on Zn and 16% on O; and the lowest mode of the waves that double the cell, at q = (0, 1/2, 1), is 14 cm⁻¹, with 68% of its kinetic energy on Cs and 24% on Cl. Under 40 cm⁻¹ the fit can be off by tens of cm⁻¹, and can hide a weak instability. A mode can be low because its atoms are heavy, so these shares needn't show which atom is held most loosely.", "At 600 K its phonons are strongly damped. Heat then also shifts their frequencies, which is left out, and can change the value by a third or more. The widths and the four-phonon share may be too high, and the conductivity too low, since the crystal has stiff bonds, with phonons up to 1327 cm⁻¹, and where such bonds swing, as in a molecular ion, this method can overstate four-phonon scattering.", "A separate calculation of its harmonic spectrum, by frozen waves, found no imaginary mode at its own wavevectors."]}, "run_times": {"this_property": ["Drawing of randomly displaced supercells: 1 s on 4 vCPUs (AMD EPYC).", "r²SCAN single point, 132 runs: from 11 s (27 atoms, 6 k-points) to 27 s (36 atoms, 2×2×2 k-mesh) on 4 vCPUs (AMD EPYC), summing to 40 min.", "r²SCAN single point, 30 runs (45 atoms): from 5 s to 11 s (both of those: 6 k-points) on 16 vCPUs (AMD EPYC), summing to 4.5 min.", "r²SCAN DFPT permittivity and Born charges with their ground state (9 atoms, 49 k-points, further k-points of its own for the field's response): 26 s on 4 vCPUs (AMD EPYC).", "phono3py and FourPhonon, phonon Boltzmann transport with three-phonon scattering and randomly sampled four-phonon processes, after a fit of force constants to given forces (9 atoms, 1,089 three-phonon q-points): 3.7 min on 16 vCPUs (AMD EPYC).", "Together these used 4.9 vCPU-hours."]}}